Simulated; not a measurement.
{"formula": "(O2)Bi2F6", "space_group": "Cmce", "property": "relaxed structure and formation energy", "method": {"name": "r²SCAN+rVV10", "program": "dft", "known_error": "On layered crystals in our tests, it missed measured formation enthalpies by 0.08 eV per atom and volumes by 1.9% on average; but in 131 F-rich crystals, r²SCAN+rVV10, mostly without a U, made every volume smaller than the measured one, by 6% on average. Its competing phases and elements may have used any of our builds. Put on one zero, their energies agreed within 0.13 meV per atom in nine of ten, but about one magnetic run in fifty ended in another state."}, "notes": ["The values with spin–orbit coupling rest on a further run, with no atom moved and the spins started along c. All the others leave it out. In our tests on four compounds of Pb, formation energies lay 0.12 eV per atom below measured enthalpies on average without the coupling, and 0.03 below with it.", "The hull is built from a list of measured and predicted phases of these elements, in the same method. Most of those were relaxed by a learned potential and then loosely by DFT, which in a few left the potential's cell as it was.", "Without spin–orbit coupling, which lowers free atoms of Tl, Pb, Bi and Po, the cohesive energy is too high.", "A label such as F1 counts that element's sites, in the structure's order.", "The formation energy is relative to rhombohedral Bi, O₂ molecules and F₂ molecules.", "Where the moments lie on non-metals, the gap in r²SCAN+rVV10 can be far narrower than a hybrid functional's.", "r²SCAN+rVV10 can choose the wrong magnetic order, or give one to a crystal that really has none."], "structure": {"cell": {"a": 8.729, "b": 9.365, "c": 7.394}, "sites": [["Bi", "8e", 0.25, 0.1912, 0.25], ["O", "8f", 0, 0.0178, 0.0779], ["F", "8f", 0, 0.2375, 0.303], ["F", "16g", 0.2169, 0.1311, 0.5764]], "relaxed_in": "r²SCAN+rVV10", "before_relaxation": {"source": "a calculated one from the Alexandria database", "space_group": "P2_1/c", "cell": {"a": 7.749, "b": 7.414, "c": 9.059, "beta": 125.3}, "sites": [["Bi", "4e", 0.065, 0.25, 0.0292], ["O", "4e", 0.4797, 0.0811, 0.4903], ["F", "4e", 0.0371, 0.2411, 0.7647], ["F", "4e", 0.1963, 0.5608, 0.1077], ["F", "4e", 0.1966, 0.5612, 0.592]]}}, "values": {"formation_energy_eV_per_atom": -2.043, "energy_above_hull_meV_per_atom": 107, "cohesive_energy_eV_per_atom": 3.65, "band_gap_eV": 2.48, "gap_is_direct": false, "least_direct_gap_eV": 2.61, "density_g_per_cm3": 6.2, "volume_Å3_per_atom": 15.11, "magnetic_order": "antiferromagnetic", "kind_of_order_is_decided_in_this_method": true, "net_moment_μB_per_formula_unit": 0.0, "formation_energy_with_spin_orbit_eV_per_atom": -1.934, "band_gap_with_spin_orbit_eV": 2.47, "dimensions_of_bonding": 2, "is_polar": false, "nearest_neighbours_Å": {"O–O": 1.2, "Bi–F": 2.12}, "neighbours": {"Bi": "6 F (2 at 2.12, 2 at 2.26 and 2 at 2.49 Å) and 2 O at 3.00 Å", "O": "1 O at 1.20 Å and 2 Bi at 3.00 Å", "F1": "2 Bi at 2.26 Å (150° apart)", "F2": "2 Bi at 2.12 and 2.49 Å (113° apart)"}, "shortest_distances_of_other_pairs_Å": {"Bi–Bi": 3.86}, "lowest_mixture_of_other_formulas": [{"formula": "BiF3", "space_group": "Pnma", "share_of_atoms": 0.8, "formation_energy_eV_per_atom": -2.671, "structure_is_from": "the Materials Project"}, {"formula": "O2", "space_group": "C2/m", "share_of_atoms": 0.2, "formation_energy_eV_per_atom": -0.068, "structure_is_from": "the Materials Project"}], "energy_above_that_mixture_meV_per_atom": 107}, "notes_on_the_results": {"notes": ["DFT reaches this structure both by itself and after a learned potential has taken the relaxation's first steps. No distortion of lower symmetry was looked for, except any that an order of spins or orbitals brings, so the crystal may be unstable against one.", "The crystal's relaxation began in space group P2_1/c with 20 atoms in the primitive cell, and ended within 0.03 Å of the higher symmetry of space group Cmce.", "Through its 2 O and 6 F, Bi shares edges with 4 Bi.", "The strongest bonds, judged by their lengths, form layers and separate O₂ groups, and the shortest contact between those is O–F at 2.65 Å.", "Another structure of this formula, one from the Materials Project in space group P2_1/c, is level with the crystal, and its volume is about 3% smaller.", "The band gap is indirect, from the zone-boundary point k = (0, 0, 0.5) to the zone-boundary point k = (0.5, 0.5, 0). The least direct gap lies at a point near k = (0, 0.6, 0.29). Here k is in the reciprocal axes of the conventional cell."]}, "run_times": {"relaxation_and_ground_state": ["The learned potential PET-MAD, first guess at the structure, which DFT may not use (20 atoms): 25 s on 4 vCPUs (AMD EPYC).", "r²SCAN+rVV10 single point, 14 runs (spin-polarised): from 7 s (20 atoms, 36 k-points) to 19 s (40 atoms, 24 k-points, light settings) on 16 vCPUs (AMD EPYC), summing to 2.6 min.", "r²SCAN+rVV10 single point, 4 runs (20 atoms, light settings): from 9 s (3×3×3 k-mesh) to 13 s (24 k-points, spin-polarised) on 4 vCPUs (AMD EPYC), summing to 45 s.", "r²SCAN+rVV10 relaxation, 10 runs (spin-polarised): from 10 s (20 atoms, 3×3×3 k-mesh, 2 steps) to 35 s (40 atoms, 3×3×3 k-mesh, 8 steps) on 16 vCPUs (AMD EPYC), summing to 3.9 min.", "r²SCAN+rVV10 single point with band energies, 3 runs (20 atoms, spin-polarised): from 11 s (3×3×3 k-mesh, bands at 18 k-points) to 42 s (150 k-points, bands at 147 k-points) on 16 vCPUs (AMD EPYC), summing to 86 s.", "r²SCAN+rVV10+SOC single point with band energies (20 atoms, 3×3×3 k-mesh, bands at 18 k-points): 32 s on 16 vCPUs (AMD EPYC).", "Together these used 2.3 vCPU-hours."]}}